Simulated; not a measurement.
{"formula": "Na2PaTiS4", "space_group": "P2/m", "property": "plasma frequency and Fermi velocity", "method": {"name": "r²SCAN", "program": "The DFT code and BoltzTraP2 26.3.1", "known_error": "In our tests on 28 metals, its plasma frequencies missed the measured ones by 13% in the median and were mostly too high, most of all in the magnets Fe and FeSn, at 1.7 and 2.6 times the measured."}, "notes": ["BoltzTraP2 interpolated the bands from 9836 irreducible k-points. The sums over the Fermi surface are at 300 K, without spin–orbit coupling. The plasma frequency is Drude's, unscreened. All electrons are taken to have one mean free path λ, which isn't calculated. Correlations that make electrons heavier are left out.", "In reality an actinide's 5f bands are much changed by spin–orbit coupling and by correlation, which are left out, so these figures are only a rough guide wherever those bands reach the Fermi level.", "These are the figures of the magnetic order that is given, and can change much with that order.", "The remaining notes are on the crystal's structure and ground state.", "Few compounds of Pa have been made, so a missing competing phase is likelier than usual.", "A partly filled 5f shell has several states in r²SCAN, and a calculation can end in one that is up to 0.1 eV per atom above the lowest, with another gap and another ranking of the magnetic orders.", "r²SCAN puts the filled 5f levels of protactinium too high and the empty ones too low, which can close a gap.", "r²SCAN can give a metal moments that are too large, or that the real one lacks, and can choose the wrong order."], "caution": "Some of these results are doubtful; see the notes after them.", "structure": {"cell": {"a": 6.509, "b": 3.82, "c": 7.091, "beta": 107.96}, "sites": [["Na", "1a", 0, 0, 0], ["Na", "1e", 0.5, 0.5, 0], ["Pa", "1f", 0, 0.5, 0.5], ["Ti", "1g", 0.5, 0, 0.5], ["S", "2m", 0.2572, 0, 0.7327], ["S", "2n", 0.2735, 0.5, 0.2813]], "relaxed_in": "r²SCAN", "starting_structure": "a calculated one from the Alexandria database"}, "values": {"plasma_frequency_eV": 0.37, "rms_fermi_velocity_1e5_m_per_s": 1.86, "resistivity_times_mean_free_path_1e-16_ohm_m2": 715, "lowest_plasma_frequency_eV": 0.05, "highest_plasma_frequency_eV": 0.56, "resistivity_times_mean_free_path_along_best_axis_1e-16_ohm_m2": 310, "resistivity_times_mean_free_path_along_worst_axis_1e-16_ohm_m2": null}, "ground_state": {"method": "r²SCAN", "program": "dft", "energy_above_hull_meV_per_atom": 46, "magnetic_order": "antiferromagnetic", "kind_of_order_is_decided_in_this_method": false}, "notes_on_the_results": {"notes": ["The plasma frequency is 0.56 eV along a, 0.28 along b and 0.05 normal to the ab plane, with a root mean square of 0.37. On their own k-mesh, these sums have 0.031 states per eV and atom at the Fermi level.", "The resistivity times λ is 310 × 10⁻¹⁶ Ω m² along a, 1100 along b and 32000 normal to the ab plane, with a harmonic mean of 715. A product of over 999 isn't given as a value, since it is only rough, and the k-mesh's noise can make it far too low.", "A plasma frequency under 0.2 eV may be mostly the k-mesh's noise.", "In this method it has few carriers, whose number rests on a slight overlap of the bands, so these figures are only rough.", "The remaining notes are on the crystal's structure and ground state.", "The ground state's moments on protactinium are the spins alone, without the orbital moments that spin–orbit coupling brings. The real moments on protactinium, and their order, may be quite different, or they may vanish.", "The magnetic order is undecided, since the lowest states are too close to rank with confidence.", "The ground state's bands, in r²SCAN, touch or overlap only slightly, and that functional can close a real gap."]}, "run_times": {"this_property": ["r²SCAN single point with band energies, 27 runs (16 atoms, 264 k-points, spin-polarised): from 35 s (bands at 67 k-points) to 2.0 min (bands at 820 k-points) on 16 vCPUs, summing to 28 min.", "BoltzTraP2, band interpolation and Boltzmann transport, 4 runs (16 atoms, 10 bands): from 3 s (67 irreducible k-points) to 8 s (1,233 irreducible k-points) on 4 vCPUs (Intel Xeon), summing to 20 s.", "BoltzTraP2, band interpolation and Boltzmann transport, 2 runs (16 atoms, 10 bands): 40 s (3,526 irreducible k-points) and 4.2 min (9,836 irreducible k-points) on 32 vCPUs.", "Together these used 10 vCPU-hours."]}}